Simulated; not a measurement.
{"title": "On fluorinated monoclinic HfO₂(-111), with 18.3 F per nm², one Hf atom takes 2 Me₂amd in exchange for the surface's halide", "sort": "ligand exchange", "process": "A model of a step in thermal atomic layer etching. Materials and reagents are varied systematically, so this pair needn't be a known or workable etch.", "surface": "fluorinated monoclinic HfO₂(-111), with 18.3 F per nm². The reacting atom is one of the top Hf atoms, chosen for its bonds to F. As prepared it has 5 F and 3 O as neighbours, of which 1 F is terminal. But the starting surface here is a rebuilt form that a search found, 1.19 eV below the prepared one in r²SCAN+rVV10, in which the Hf atom has already come out onto the surface, 6.3 Å from its site, and has 6 F as neighbours. An O and an F have also traded sites 8 Å from that atom, which gives 0.2 eV of that gain.", "notation": "Each energy is that of its equation's right side less the left, so it's negative where energy is released. What isn't in square brackets is a gas. Me₂amd is N,N'-dimethylacetamidinate.", "series": [{"series": "On fluorides and fluorinated surfaces, a metal atom takes 2 Me₂amd in exchange for the surface's halide", "what_changes": "the surface", "here": "fluorinated monoclinic HfO₂(-111), with 18.3 F per nm²"}, {"series": "On surfaces of HfO₂ that end in a halide, a metal atom takes 2 Me₂amd in exchange for the surface's halide", "what_changes": "the face or the site", "here": "fluorinated monoclinic HfO₂(-111), with 18.3 F per nm²"}, {"series": "On fluorinated monoclinic HfO₂(-111), with 18.3 F per nm², one Hf atom takes 2 of an anionic ligand in exchange for the surface's halide", "what_changes": "the ligand", "here": "Me₂amd"}, {"series": "On fluorinated monoclinic HfO₂(-111), with 18.3 F per nm², one Hf atom takes one Me₂amd after another", "what_changes": "their number", "here": 2}], "method": {"slab": "The slab was cut from the bulk crystal, with 3 trilayers, of which the lowest is held. Some of the top layer's O were each exchanged for two F, at places that were sought with the learned potential PET-MAD and ranked in r²SCAN+rVV10. That layer is an oxyfluoride, with about a quarter of the F below the surface. Its back has the same ending, which is held too. For this record DFT relaxed all but the 48 held atoms of the slab's 132 (Hf₃₆O₄₈F₄₈), in a periodic cell of 11.87 by 12.09 Å at 114° (1.31 nm²) that is 30 Å high.", "dft": "Plane-wave PAW DFT in our DFT code, with a cutoff of 570 eV (around which the plane waves fade out), the Γ point alone, Gaussian smearing of 0.02 eV and a dipole correction. Each gas is one molecule in a box, at the same cutoff. Structures were converged on r²SCAN+rVV10's own forces, to 0.03 eV/Å unless a doubt says otherwise, by our optimiser, in which a learned potential only chooses the next point. Each energy is then a single point with a search for lower electronic states, magnetic ones included. The values in HSE06-D3(BJ), rev-vdW-DF2, RPBE and ωB97M-V are such single points on r²SCAN+rVV10's structures, and not those methods' own minima or saddles. RPBE has no dispersion term, so can put a state that dispersion binds, as it does a large adsorbed molecule, far too high.", "search": "Each changed surface was searched with the potential PET-MAD-S 1.6, learned from r²SCAN without spin, with D3(BJ) added, in 480 to 816 relaxations from random starts, short hot dynamics, ligands placed anew and hops of anions. Only forms in which every ligand is whole and bonded to the reacting atom, and no other metal atom has moved by over 1.6 Å, were counted. Those counts include a deeper search, from new starts and with more moves of anions, for the starting surface, the surface with 1 Me₂amd on its Hf atom and 1 F fewer, the surface with 2 Me₂amd on its Hf atom and 2 F fewer and the surface without its Hf atom and 4 F. The prepared surface stays the start unless DFT puts another form over 0.1 eV lower. A further search began from a form of the state before that DFT had relaxed. More starts were then made from these states' forms and their relatives' (with other ligands, or more or fewer, on this slab or a like one), and most were first relaxed and ranked with a second learned potential. Such a start led DFT to the given form of [the starting surface], [the surface with 1 Me₂amd on its Hf atom and 1 F fewer] and [the surface without its Hf atom and 4 F]. This record's counts and times leave out that ranking, and the starts that weren't kept. Molecules' shapes and spins were searched with the learned potential OrbMol-v2. DFT relaxed the lowest one or few of each, and its own lowest is given. A lower form may exist."}, "known_errors": ["This sort missed our check against the temperatures at which chlorosilanes and TiCl₄ begin to etch fluoride powders, which tests only an order. Over 17 cases, the energy of an atom's whole removal from one flat face in r²SCAN+rVV10 put 28 of 38 like pairs (74%) in the measured order, where the mark was 75% and chance gives 50%. Those cases rest on seven slabs, and no other ligand or sort of surface was tested.", "A search with twice the effort and another seed led DFT to a form of one of the changed surfaces over 0.1 eV lower in 11 of 46 repeated cases (by up to 1.33 eV). Those repeats were made without any deeper search. On halides, slabs with 1.5 to 2.1 times the atoms changed 12 cases' energies by 0.076 eV on average (2.1% of their mean size), and by at most 0.22. VASP, on the same structures and where it found the same total moments, changed 26 cases' energies by 0.035 eV on average (1.3% of their mean size), and by at most 0.18. A finer k-mesh changed 24 cases' energies by 0.007 eV on average (0.2% of their mean size), and by at most 0.08.", "With two or more ligands on the atom, one search alone can miss a far lower form. ", "Molecules and crystals passed our check of the changes between like cases, against measured or tabulated enthalpies, which include the vibrations that these energies lack. r²SCAN+rVV10's mean errors, with their shares of the enthalpies' mean size, were 0.17 eV (5%) for 19 sublimations of halides, 0.10 eV (9%) for 13 gaseous dimers and adducts, 0.31 eV (33%) for 9 gas reactions that each exchange two to four F for Cl (half of it from InF₃ alone) and 0.33 eV (35%) for 4 reactions that form gaseous acetylacetonates. In the first two groups its values mostly lie above the enthalpies. On r²SCAN+rVV10's structures the four shares were 4, 8, 50 and 52% in HSE06-D3(BJ); 11, 10, 39 and 46% in rev-vdW-DF2; 43, 42, 41 and 53% in RPBE; 4, 5, 35 and 24% in ωB97M-V.", "Energies are electronic ones, extrapolated to no smearing, with no zero-point, thermal or entropy terms and no spin–orbit coupling. They hold for this slab and coverage, and the slab's size wasn't varied for this case.", "These are differences between minima. No barrier was calculated, nor any decomposition of the ligands, and each gas is the one written molecule, though some would condense or form larger ones."], "doubts": ["Some of these results are doubtful; see the notes after them."], "values": [{"quantity": "energy to take up the last ligand from its acid", "definition": "[the surface with 1 Me₂amd on its Hf atom and 1 F fewer] + H(Me₂amd) → [the surface with 2 Me₂amd on its Hf atom and 2 F fewer] + HF", "eV": {"r²SCAN+rVV10": -0.03, "HSE06-D3(BJ)": -0.27, "rev-vdW-DF2": 0.01, "RPBE": 0.65, "ωB97M-V": -0.1}, "agreement": "The 4 methods with dispersion lie on both sides of zero, and span 0.28 eV."}, {"quantity": "energy for the atom to leave with its ligands", "definition": "[the surface with 2 Me₂amd on its Hf atom and 2 F fewer] → [the surface without its Hf atom and 4 F] + HfF₂(Me₂amd)₂", "eV": {"r²SCAN+rVV10": 3.96, "HSE06-D3(BJ)": 3.88, "rev-vdW-DF2": 3.09, "RPBE": 0.4, "ωB97M-V": 4.07}, "agreement": "The 4 methods with dispersion agree on the sign, and span 0.98 eV, or 25% of r²SCAN+rVV10's value. RPBE, without dispersion, has the same sign as r²SCAN+rVV10."}, {"quantity": "energy for the atom to leave as its plain halide", "definition": "[the starting surface] → [the surface without its Hf atom and 4 F] + HfF₄", "eV": {"r²SCAN+rVV10": 2.78, "HSE06-D3(BJ)": 2.59, "rev-vdW-DF2": 2.19, "RPBE": 1.03, "ωB97M-V": 2.87}, "agreement": "The 4 methods with dispersion agree on the sign, and span 0.68 eV, or 24% of r²SCAN+rVV10's value. RPBE, without dispersion, has the same sign as r²SCAN+rVV10."}, {"quantity": "energy of the whole removal from this site", "definition": "[the starting surface] + 2 H(Me₂amd) → [the surface without its Hf atom and 4 F] + HfF₂(Me₂amd)₂ + 2 HF", "eV": {"r²SCAN+rVV10": 3.42, "HSE06-D3(BJ)": 3.11, "rev-vdW-DF2": 2.9, "RPBE": 2.25, "ωB97M-V": 3.39}, "agreement": "The 4 methods with dispersion agree on the sign, and span 0.52 eV, or 15% of r²SCAN+rVV10's value. RPBE, without dispersion, has the same sign as r²SCAN+rVV10."}], "notes": ["With 1 Me₂amd, 1 of the surface's own O has changed site. That state's energy includes this, on which the methods can differ much.", "With 1 Me₂amd, the Hf atom has moved 6.3 Å from its place in the rebuilt surface.", "With 2 Me₂amd, 1 of the surface's own O has changed site. That state's energy includes this, on which the methods can differ much."], "states": {"about": "All of these are r²SCAN+rVV10's, unless a key names another method. An atom's number is its place in the cell, and a bonded neighbour is any atom within about 1.3 times the sum of the covalent radii. A slab's gap and edges are those of the whole thin slab at its k-points, surface states and underside included, so they aren't the material's own. Where a molecule has no bound empty level, its LUMO is a state of its box. The dipole is the whole cell's, and is positive where its positive end is on top. Numbers differ from state to state. Positions are those of the reacting atom, its ligands and their bonded neighbours, or of the atoms around a vacancy, with the vacuum along +z.", "each": [{"state": "the starting surface", "formula": "Hf₃₆O₄₈F₄₈", "other_starts_relaxed_by_dft_lie_higher_by_eV": [0.22, 0.35, 0.62, 0.67, 0.68, 0.76, 0.77, 0.9, 1.19], "bonded_neighbours_Å": {"Hf112": "F127 1.88, F131 1.89, F95 1.89, F125 2.19, F130 2.20, F128 2.22"}, "bonds_that_tie_it_to_the_surface_Å": {"Hf112": [2.19, 2.2, 2.22]}, "bader_charges_e": {"Hf112": 2.85}, "gap_eV": {"r²SCAN+rVV10": 5.09, "HSE06-D3(BJ)": 6.27}, "band_edges_from_the_vacuum_eV": {"r²SCAN+rVV10": {"highest_filled": -9.91, "lowest_empty": -4.83}, "HSE06-D3(BJ)": {"highest_filled": -10.78, "lowest_empty": -4.51}}, "dipole_e_Å": -0.24, "positions_Å": "F95 0.26 -3.77 18.75; Hf112 -0.50 -2.18 18.07; F125 -1.22 -0.74 16.59; F127 -1.98 -1.86 19.19; F128 0.85 -2.43 16.33; F130 -1.84 -3.41 16.84; F131 0.70 -0.86 18.68"}, {"state": "the surface with 1 Me₂amd on its Hf atom and 1 F fewer", "formula": "Hf₃₆C₄H₉N₂O₄₈F₄₇", "other_starts_relaxed_by_dft_lie_higher_by_eV": [0.68, 0.83, 0.87, 1.0, 1.12, 1.71, 1.88, 1.93, 2.05], "bonded_neighbours_Å": {"Hf112": "F100 1.89, F131 2.15, F122 2.21, F124 2.21, F127 2.22, N132 2.13, N136 2.14, C134 2.57"}, "bonds_that_tie_it_to_the_surface_Å": {"Hf112": [2.15, 2.21, 2.21, 2.22]}, "ligands'_bonds_to_metal_atoms_Å": ["Me₂amd: N132–Hf112 2.13, C134–Hf112 2.57, N136–Hf112 2.14"], "rise_from_its_starting_place_Å": -0.35, "bader_charges_e": {"Hf112": 2.77, "N132": -1.33, "N136": -1.34, "sum over the ligands": -0.44}, "gap_eV": {"r²SCAN+rVV10": 2.24, "HSE06-D3(BJ)": 3.14}, "dipole_e_Å": 0.5}, {"state": "the surface with 2 Me₂amd on its Hf atom and 2 F fewer", "formula": "Hf₃₆C₈H₁₈N₄O₄₈F₄₆", "other_starts_relaxed_by_dft_lie_higher_by_eV": [0.0, 0.05, 0.46, 0.46, 1.74, 1.74, 1.82, 1.83], "bonded_neighbours_Å": {"Hf112": "F120 2.10, F128 2.14, F116 2.26, N146 2.13, N135 2.16, N131 2.16, N150 2.20, C148 2.58, C133 2.58"}, "bonds_that_tie_it_to_the_surface_Å": {"Hf112": [2.1, 2.14, 2.26]}, "ligands'_bonds_to_metal_atoms_Å": ["Me₂amd: N131–Hf112 2.16, C133–Hf112 2.58, N135–Hf112 2.16", "Me₂amd: N146–Hf112 2.13, C148–Hf112 2.58, N150–Hf112 2.20"], "rise_from_its_starting_place_Å": -0.09, "bader_charges_e": {"Hf112": 2.7, "N131": -1.33, "N135": -1.34, "N146": -1.32, "N150": -1.34, "sum over the ligands": -0.98}, "gap_eV": {"r²SCAN+rVV10": 2.73, "HSE06-D3(BJ)": 3.64}, "band_edges_from_the_vacuum_eV": {"r²SCAN+rVV10": {"highest_filled": -5.36, "lowest_empty": -2.63}, "HSE06-D3(BJ)": {"highest_filled": -5.95, "lowest_empty": -2.31}}, "dipole_e_Å": 1.38, "positions_Å": "Hf112 -0.25 -2.13 17.98; F116 -1.02 -0.71 16.41; F120 0.93 -2.48 16.28; F128 -1.73 -3.21 16.88; N131 1.57 -2.63 19.05; C132 2.93 -2.16 19.15; C133 1.27 -3.93 19.03; C134 2.29 -5.01 19.20; N135 -0.02 -4.13 18.77; C136 -0.61 -5.45 18.67; H137 2.95 -1.08 19.03; H138 3.37 -2.41 20.12; H139 3.58 -2.59 18.37; H140 2.96 -5.00 18.33; H141 1.84 -5.99 19.29; H142 2.92 -4.80 20.07; H143 -0.08 -6.10 17.97; H144 -0.65 -5.94 19.64; H145 -1.63 -5.35 18.30; N146 -1.86 -1.24 19.06; C147 -3.30 -1.33 19.05; C148 -1.23 -0.05 19.15; C149 -1.96 1.22 19.45; N150 0.05 -0.13 18.85; C151 0.94 1.01 18.83; H152 -3.77 -0.64 18.34; H153 -3.59 -2.34 18.76; H154 -3.73 -1.13 20.04; H155 -2.72 1.05 20.22; H156 -1.28 2.01 19.76; H157 -2.49 1.55 18.54; H158 1.22 1.32 19.85; H159 0.51 1.87 18.31; H160 1.85 0.75 18.30"}, {"state": "H(Me₂amd)", "formula": "C₄H₁₀N₂", "other_starts_relaxed_by_dft_lie_higher_by_eV": [0.05], "bonded_neighbours_Å": {"H1": "N2 1.00"}, "bader_charges_e": {"H1": 0.39, "N6": -1.24}}, {"state": "HF", "formula": "HF", "bonded_neighbours_Å": {"H1": "F2 0.92"}, "bader_charges_e": {"H1": 0.72, "F2": -0.72}}, {"state": "the surface without its Hf atom and 4 F", "formula": "Hf₃₅O₄₈F₄₄", "other_starts_relaxed_by_dft_lie_higher_by_eV": [0.29, 0.32, 0.35, 0.35, 0.69, 0.93, 1.0, 1.0, 1.02, 1.18], "bonded_neighbours_Å": {"F124": "Hf105 1.89", "F126": "Hf111 1.89", "F121": "Hf103 1.89", "Hf105": "F124 1.89, F100 2.22, O93 2.11, O110 2.14, O88 2.18, O86 2.21, O80 2.23", "F123": "Hf106 1.90", "Hf112": "F127 1.87, F116 2.10, F99 2.22, F113 2.43, O85 2.05, O110 2.12, O88 2.14", "Hf106": "F123 1.90, F119 2.18, O89 2.10, O108 2.12, O85 2.14, O91 2.23, O79 2.27"}, "gap_eV": {"r²SCAN+rVV10": 5.04, "HSE06-D3(BJ)": 6.23}, "dipole_e_Å": -0.01, "positions_Å": "Hf105 -3.50 9.35 14.50; Hf106 2.61 13.06 14.53; Hf112 -0.61 10.79 15.18; F121 -6.46 10.78 16.63; F123 2.82 12.85 16.41; F124 -3.72 9.42 16.38; F126 -7.11 7.24 16.94"}, {"state": "HfF₂(Me₂amd)₂", "formula": "HfC₈H₁₈N₄F₂", "bonded_neighbours_Å": {"Hf1": "F2 1.92, F3 1.93, N8 2.19, N19 2.19, N4 2.25, N23 2.25, C6 2.67, C21 2.67"}, "bader_charges_e": {"Hf1": 2.71, "F2": -0.73, "F3": -0.73, "N4": -1.35, "N8": -1.34, "N19": -1.34, "N23": -1.35}, "homo_lumo_gap_eV": {"r²SCAN+rVV10": 3.84, "HSE06-D3(BJ)": 4.8}, "positions_Å": "Hf1 10.60 8.85 10.32; F2 11.18 9.82 11.89; F3 11.46 7.17 10.69; N4 10.42 10.70 9.06; C5 9.69 11.93 8.90; C6 11.40 10.33 8.25; C7 11.88 11.10 7.06; N8 11.94 9.16 8.62; C9 13.00 8.53 7.87; H10 8.94 11.99 9.69; H11 9.16 11.98 7.94; H12 10.32 12.82 8.98; H13 11.70 10.51 6.15; H14 12.95 11.26 7.12; H15 11.37 12.06 6.96; H16 12.71 8.33 6.83; H17 13.91 9.13 7.85; H18 13.24 7.58 8.34; N19 8.53 8.91 11.05; C20 7.72 9.43 12.11; C21 8.02 8.24 10.01; C22 6.56 7.94 9.89; N23 8.95 7.90 9.13; C24 8.67 7.14 7.94; H25 8.36 9.94 12.83; H26 7.18 8.64 12.65; H27 6.97 10.16 11.76; H28 5.99 8.87 9.88; H29 6.33 7.37 9.00; H30 6.23 7.37 10.77; H31 7.97 7.65 7.27; H32 8.26 6.15 8.17; H33 9.60 6.99 7.40"}, {"state": "HfF₄", "formula": "HfF₄", "bonded_neighbours_Å": {"Hf1": "F5 1.89, F2 1.89, F4 1.89, F3 1.89"}, "bader_charges_e": {"Hf1": 2.78, "F5": -0.69}}]}, "notes_on_the_results": {"doubts": ["In the surface with 1 Me₂amd on its Hf atom and 1 F fewer, 4 atoms that lay over 6 Å from the site have moved by over 0.9 Å, so its energy includes a wider rearrangement, and may depend on the cell.", "In the surface with 2 Me₂amd on its Hf atom and 2 F fewer, 5 atoms that lay over 6 Å from the site have moved by over 0.9 Å, so its energy includes a wider rearrangement, and may depend on the cell."]}, "run_times": ["r²SCAN+rVV10 relaxation in our DFT code, with the learned potential PET-MAD choosing the steps, 45 runs (127 to 160 atoms): 49 to 520 s each on 16 vCPUs (AMD EPYC, AMD EPYC 9755, Intel Xeon).", "r²SCAN+rVV10 single point in our DFT code, with a search for lower electronic states, 45 runs (127 to 160 atoms): 107 to 480 s each on 16 vCPUs (AMD EPYC, AMD EPYC 9755, Intel Xeon).", "search for low forms with the learned potential PET-MAD and D3(BJ), 12 runs (127 to 160 atoms): 1,210 to 8,086 s each on 16 vCPUs (AMD EPYC, Intel Xeon).", "search for low forms with the learned potential PET-MAD and D3(BJ), 2 runs (132 atoms): 2,645 to 3,143 s each on 32 vCPUs (AMD EPYC).", "rev-vdW-DF2 single point in our DFT code, with a search for lower electronic states, 5 runs (127 to 160 atoms): 71 to 210 s each on 16 vCPUs (AMD EPYC, AMD EPYC 9755, Intel Xeon).", "RPBE single point in our DFT code, with a search for lower electronic states, 5 runs (127 to 160 atoms): 51 to 161 s each on 16 vCPUs (AMD EPYC, AMD EPYC 9755, Intel Xeon).", "HSE06-D3(BJ) single point in our DFT code, with a search for lower electronic states, 4 runs (127 to 146 atoms): 23 to 27 s each on one H100.", "ωB97M-V single point in our DFT code, with a search for lower electronic states, 4 runs (127 to 146 atoms): 56 to 64 s each on one H100.", "HSE06-D3(BJ) single point in our DFT code, with a search for lower electronic states (160 atoms): 1,319 s on 16 vCPUs (AMD EPYC).", "ωB97M-V single point in our DFT code, with a search for lower electronic states (160 atoms): 2,456 s on 16 vCPUs (AMD EPYC).", "search for a molecule's low forms with the learned potential OrbMol-v2, 4 runs (2 to 33 atoms): 16 to 343 s each on 8 vCPUs (AMD EPYC, Intel Xeon).", "r²SCAN+rVV10 relaxation of a molecule in our DFT code, with the learned potential OrbMol-v2 choosing the steps, 5 runs (2 to 33 atoms): 12 to 128 s each on 16 vCPUs (AMD EPYC).", "r²SCAN+rVV10 single point of a molecule in our DFT code, with a search for lower electronic states, 4 runs (2 to 16 atoms): 32 to 57 s each on 8 vCPUs (AMD EPYC).", "rev-vdW-DF2 single point of a molecule in our DFT code, with a search for lower electronic states, 3 runs (2 to 16 atoms): 18 to 47 s each on 8 vCPUs (AMD EPYC).", "RPBE single point of a molecule in our DFT code, with a search for lower electronic states, 3 runs (2 to 16 atoms): 9 to 29 s each on 8 vCPUs (AMD EPYC).", "HSE06-D3(BJ) single point of a molecule in our DFT code, with a search for lower electronic states (16 atoms): 27 s on 16 vCPUs (AMD EPYC).", "ωB97M-V single point of a molecule in our DFT code, with a search for lower electronic states (16 atoms): 129 s on 16 vCPUs (AMD EPYC).", "HSE06-D3(BJ) single point of a molecule in our DFT code, with a search for lower electronic states (2 atoms): 19 s on 8 vCPUs (AMD EPYC).", "ωB97M-V single point of a molecule in our DFT code, with a search for lower electronic states (2 atoms): 66 s on 8 vCPUs (AMD EPYC).", "r²SCAN+rVV10 single point of a molecule in our DFT code, with a search for lower electronic states (33 atoms): 122 s on 16 vCPUs (AMD EPYC).", "rev-vdW-DF2 single point of a molecule in our DFT code, with a search for lower electronic states (33 atoms): 57 s on 16 vCPUs (AMD EPYC).", "RPBE single point of a molecule in our DFT code, with a search for lower electronic states (33 atoms): 50 s on 16 vCPUs (AMD EPYC).", "HSE06-D3(BJ) single point of a molecule in our DFT code, with a search for lower electronic states, 2 runs (5 to 33 atoms): 11 to 15 s each on one H200.", "ωB97M-V single point of a molecule in our DFT code, with a search for lower electronic states (33 atoms): 50 s on one H200.", "ωB97M-V single point of a molecule in our DFT code, with a search for lower electronic states (5 atoms): 17 s on one H100."]}